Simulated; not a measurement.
{"step": "SiH4* → SiH3* + H*", "covered_by": "Br*, 8 in the cell, or 7.2 a nm²", "face": "Mo(321)", "about": "Part of a network of reactions for the thermal atomic layer deposition of Mo on itself. The slab was cut from the crystal at rev-vdW-DF2's lattice (a = 3.149 Å), and is 8.2 Å thick, with its lowest 45% of atoms held. It has narrow (110) terraces, between close-packed steps. In rev-vdW-DF2's tests of this slab with Cl, CO and an adatom, a finer k-mesh than the energies' moved an energy of adsorption by up to 0.02 eV (0.9%), a wider cell (where the site was the same) by 0.010 eV (0.5%), and more held layers by 0.007 eV (0.4%), where the percentages are of those energies' mean size.", "method": "Plane-wave PAW DFT in our DFT code. rev-vdW-DF2 made the structures and vibrations, from starts that learned potentials proposed, and r²SCAN+rVV10, optB88-vdW and RPBE are single points on those structures. optB88-vdW is close kin to rev-vdW-DF2, so their agreement shows little. RPBE has no dispersion, so it binds large fragments too weakly, to the slab and to each other. A star marks what is adsorbed. Energies are electronic, with no zero-point energy unless they say so. PET-MAD ran with D3 dispersion. The slab is Mo66, with its lowest 30 atoms held, in a cell of 1.11 nm² by 25 Å, with a dipole correction. Its k-mesh is 2×2 shifted for structures and 3×3 for energies, which are extrapolated from a Gaussian smearing of 0.2 eV. Each energy had a search for lower electronic states. rev-vdW-DF2's also tested for a magnet, and the other methods have spin only where it found one. In a bond or a structure the slab's atoms are marked (s) and the layer's (l), and z is from the slab's highest atom under the layer alone. Atoms count as bonded within 1.22 times the sum of their covalent radii plus 0.1 Å, and hollows of different stacking aren't told apart. Wavenumbers are with the slab held still, so by the reduced mass the stretch of a bond to one of its atoms is too low, by up to about half where that atom is much the lighter. The layer is held still too, so the stretch of a heavy atom's bond to one of its light atoms can be several times too low. The layer's copies are spectators, and whatever the equation names is added to them. Every structure has that same count, which stay whole on the slab but are arranged anew, and its energy is taken against the layer alone, as its own search arranged it, which needn't be the lowest way. What is added can squeeze the spectators into the rest of a small cell, which can cost more than on a wide face at this coverage. Only a metal atom that is added, bare or in a complex, may bond to spectators, and not if one of its ligands is their like. Any other bond to one counts as another species, and so as another step. Whether such a layer would form, or last at a process's temperature, isn't tested here. Each reactant and product is at its lowest found, in a cell of its own with the whole layer. But SiH4* was sought by landing the free molecule, so a lower form may lie behind a barrier. A path may pass through such a form, and the values still count from the given one.", "the_layer_alone_in_rev-vdW-DF2": {"copies_by_their_bonds": {"Br to 3 Mo": 5, "Br to 2 Mo": 3}}, "search": "The learned potential PET-MAD began 18 scans and 40 guesses with the bonds half made, tried tops in 48 further arrangements of the spectators, and refined the lowest. DFT tried 3 of its lowest paths, and a lower one may exist. Moves between sites, of the spectators too, are taken to be faster than the step.", "known_errors": ["Against 15 barriers of small molecules on Ru, Rh, Ir and NiAl, derived from measurements (three are those of functionals that match molecular beams, one of them RPBE), the mean absolute error was 0.41 eV (46% of the mean size) in rev-vdW-DF2, 0.50 (55%) in r²SCAN+rVV10, 0.35 (39%) in optB88-vdW and 0.16 (18%) in RPBE. On average rev-vdW-DF2 put the 7 from the gas 0.56 eV (77%) too low, the 5 splittings on the surface 0.29 eV (31%) too low and the 3 recombinations 0.28 eV (22%) too high. In rev-vdW-DF2, 29 differences between them of over 0.2 eV (0.87 on average) were 58% off, and 86% had the right sign. So rev-vdW-DF2 missed our pass mark (0.2 eV and 25%, with differences under 50% off and 85% right in sign). RPBE met it. Trends between faces are barely tested. No measured case had a halogen, a precursor or a large ligand, or was on Mo or a silicide.", "That check is of clean faces. Among spectators only two values were checked, water's binding among O on Ru and CO's barrier to burning among O on Rh (with 0.44 of a layer, against the measured 0.5), and the mean absolute error was 0.18 eV (20% of the mean size) in rev-vdW-DF2, 0.33 (37%) in r²SCAN+rVV10, 0.18 (21%) in optB88-vdW and 0.27 (30%) in RPBE. These are too few for a pass.", "A lower arrangement may exist. A fragment that is no step's reactant has seldom had such a start.", "Of 161 random states and tops on covered faces, a search twice as long from another seed found one lower by over 0.1 eV for 29 (18%), by 1.12 eV at most, and only a higher one for 25. It found one for 1 of the 2 that had none.", "In 14 random cases with no spin in the narrower cells, VASP's r²SCAN+rVV10 gave the saddles' heights over their two ends within 0.008 eV of this program's on average (1.0% of their mean size), and 0.04 eV at worst."], "outcome": "On the lowest proposed path DFT found no saddle, and its start relaxed straight to the products. The top is no stationary point: DFT relaxed it with its reacting coordinates held where PET-MAD's path was highest, and with springs on any other bond within the adsorbate that was about to part.", "reaction_energy_eV": {"covered": {"rev-vdW-DF2": -1.92, "r²SCAN+rVV10": -2.16, "optB88-vdW": -1.59, "RPBE": -1.72, "range": "0.57 eV, 31% of their mean size (0.57 eV without RPBE)", "signs": "agree"}}, "entrance": "PET-MAD pressed the molecule through the layer onto the slab and lifted it off in several ways, and DFT relaxed only the highest point of the lowest one or two, with the height of its centre held and springs that keep its bonds from stretching far, which can raise it. A point whose layer then moved by over 0.8 Å is passed over, so the easiest way in may be lower. It lay 3.8 Å from the slab, and at -0.14 eV against the free molecule in rev-vdW-DF2. So no clear barrier over the gas was seen, but the potential may hide one further in.", "in_rev-vdW-DF2": {"apart": {"SiH4*": "H to 1 Mo", "H*": "H to 3 Mo", "SiH3*": "Si to 5 Mo; H to 1 Mo (×2)"}, "along_the_path": {"top": {"eV_against_the_top_on_the_structures_mesh": 0.0, "parting_Si1–H2_Å": 1.99, "bonded": "Si to 2 Mo; H to 1 Mo (×2)"}, "after": {"eV_against_the_top_on_the_structures_mesh": -0.13, "parting_Si1–H2_Å": 2.57, "bonded": "Si to 2 Mo; H to 2 Mo; H to 1 Mo"}}, "at_the_top": {"bonds_to_the_slab_Å": {"Si1–Mo(s)": [2.47, 2.76], "H2–Mo(s)": [1.79], "H5–Mo(s)": [1.91]}, "own_bonds_Å": {"Si1–H3": 1.49, "Si1–H4": 1.5, "Si1–H5": 1.61}, "bader_charge_e": -0.42, "bader_charges_e": {"Si1": 1.8, "H2": -0.36, "H3": -0.64, "H4": -0.64, "H5": -0.59}, "work_function_eV": {"the_layer_alone": 4.8, "with_it": 4.8}, "wavenumbers_cm-1": "316i 126 191 313 418 481 627 707 805 904 1235 1550 1630 2111 2174", "to_the_nearest_spectators_Å": ["H2–Br(l) 2.68", "H5–Br(l) 2.70", "H3–Br(l) 2.76"], "structure_Å": "Si1 0.00 0.00 1.87; H2 -1.65 0.96 1.31; H3 0.92 1.13 2.18; H4 -0.57 -0.47 3.17; H5 1.08 -1.17 1.65; Mo(s) -1.47 -0.13 -0.10; Mo(s) 0.56 -1.92 -0.03; Br(l) -1.32 3.60 1.03; Br(l) 3.59 -0.45 0.96; Br(l) 2.26 3.49 1.67"}}, "notes": ["The clean face's top is no saddle.", "Where a top lies below the reactants or the products, the barrier is only the rise to the higher of those.", "In RPBE the reactant lies above the free molecule at this structure, so barriers and rates from that state mean little there."], "doubts": ["Some of these results are doubtful; see the notes after them."], "notes_on_the_results": {"doubts": ["In rev-vdW-DF2 3 of 6 starts of SiH4* didn't stay as they were. The lowest of those became SiH3* + H*, 0.61 eV below the given state, which may be short-lived.", "On PET-MAD 27 of 56 starts of SiH4* broke up, so it may split where it reaches the slab, as most of those starts put it in a ready hole in the layer. Its state is only the lowest that stayed whole.", "In rev-vdW-DF2 1 of 5 starts of SiH3* didn't stay as they were. The lowest of those became SiH2* + H*, 0.47 eV below the given state, which may be short-lived."]}, "run_times": ["a search for a fragment's layers with the learned potential PET-MAD (80 atoms): 1,200 s on 16 vCPUs (AMD EPYC).", "anneals by molecular dynamics, and relaxations with a learned potential, and not DFT (74 atoms): 99 s on one shared H100.", "relaxations with a learned potential, and not DFT (74 atoms): 1 s on one shared H100.", "rev-vdW-DF2 relaxation of a slab in our DFT code, 4 runs (74 atoms): 63 to 146 s each on 16 vCPUs (AMD EPYC, Intel Xeon).", "rev-vdW-DF2 single point on a slab in our DFT code, with a search for lower electronic states, 3 runs (74 to 79 atoms): 50 to 546 s each on 16 vCPUs (AMD EPYC, Intel Xeon).", "a search for a fragment's poses with the learned potential PET-MAD (71 atoms): 229 s on 16 vCPUs (AMD EPYC).", "a search for a step's saddles with the learned potential PET-MAD, 2 runs (71 to 79 atoms): 276 to 878 s each on 16 vCPUs (AMD EPYC).", "a search for a fragment's poses among spectators with the learned potential PET-MAD (79 atoms): 416 s on 16 vCPUs (Intel Xeon).", "rev-vdW-DF2 search for a saddle and its ends in our DFT code, with the learned potential PET-MAD choosing the steps (79 atoms): 1,374 s on 16 vCPUs (Intel Xeon).", "r²SCAN+rVV10 single point on a slab in our DFT code, with a search for lower electronic states, 2 runs (74 to 79 atoms): 185 to 234 s each on 16 vCPUs (AMD EPYC).", "optB88-vdW single point on a slab in our DFT code, with a search for lower electronic states, 2 runs (74 to 79 atoms): 52 to 78 s each on 16 vCPUs (AMD EPYC).", "RPBE single point on a slab in our DFT code, with a search for lower electronic states, 2 runs (74 to 79 atoms): 37 to 71 s each on 16 vCPUs (AMD EPYC).", "rev-vdW-DF2 force constants of an adsorbate by finite differences in our DFT code (79 atoms): 1,103 s on 16 vCPUs (Intel Xeon)."]}